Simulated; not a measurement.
{"formula": "VFeRh14", "space_group": "P4/mmm", "property": "magnetic ground state among collinear orders", "method": {"name": "r²SCAN", "program": "dft", "known_error": "On metals of V to Ni other than oxides and halides in our tests, it told rightly whether a magnet has a net moment or is an antiferromagnet in 82 of 96, made strong magnets' net moments 14% too large on average, and gave moments to 13 of 22 that have no magnetic order. Its competing phases and elements may have used any of our builds. Put on one zero, their energies agreed within 0.13 meV per atom in nine of ten, but about one magnetic run in fifty ended in another state."}, "notes": ["The moments are spins alone, and a site's is that within a sphere whose radius is about 0.4 of its atom's shortest bond.", "A label such as Rh5 counts that element's sites, in the structure's order.", "r²SCAN puts the magnetic metals Cr, Fe and Co too low in energy beside many of their compounds, so one that has been made can seem unstable, most of all where that element is among its competing phases.", "Plain r²SCAN's moments in the antiferromagnetic metals that we tested were about right where the measured ones are large, but 1 to 2 μB too high where those are about 2 μB or less. Plain r²SCAN also gives moments, small or large, to many metals that have no magnetic order."], "caution": "Some of these results are doubtful; see the notes after them.", "values": {"magnetic_order": "antiferromagnetic", "kind_of_order_is_decided_in_this_method": true, "net_moment_μB_per_formula_unit": 0.0, "site_moments_μB": {"Fe": [3.36, -3.36], "Rh5": [0.05, -0.05]}, "list_of_orders": [{"order": "the ground state's order (spins opposed in all of the Fe–Fe pairs at 5.36 Å and none at 7.57 Å)", "energy_meV_per_magnetic_atom": -50}, {"order": "spins opposed in half of the Fe–Fe pairs at 5.36 Å and all at 7.57 Å", "energy_meV_per_magnetic_atom": -15.0}, {"order": "parallel spins", "energy_meV_per_magnetic_atom": 0}, {"order": "spins opposed in all of the Fe–Fe pairs at 5.36 Å and all at 7.57 Å", "energy_meV_per_magnetic_atom": 10.6}]}, "structure": {"cell": {"a": 5.359, "c": 7.57}, "sites": [["V", "1a", 0, 0, 0], ["Fe", "1c", 0.5, 0.5, 0], ["Rh", "1b", 0, 0, 0.5], ["Rh", "1d", 0.5, 0.5, 0.5], ["Rh", "2e", 0, 0.5, 0.5], ["Rh", "2f", 0, 0.5, 0], ["Rh", "8r", 0.2488, 0.2488, 0.2463]], "relaxed_in": "r²SCAN", "starting_structure": "a calculated one from the Alexandria database"}, "ground_state": {"method": "r²SCAN", "program": "dft", "energy_above_hull_meV_per_atom": 18}, "notes_on_the_results": {"notes": ["By their coarse meshes of k-points, the list's energies can be several meV off.", "Spins are opposed in all of the Fe–Fe pairs at 5.36 Å and in none at 7.58 Å. The spins form alternating (110) layers, 3.8 Å apart.", "This is the lowest state found from eight collinear starts. The list's distances and energies, per Fe, are from rougher runs with fewer k-points, on the structure relaxed from parallel spins. With the two compared states relaxed and with the full k-points, this state lies 56 meV per Fe below parallel spins. The list leaves out further states, from +24 up."]}}